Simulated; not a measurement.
{"material": "amorphous SiO₂/largely crystalline HfO₂ with an oxide layer of 75% W and 25% Rb", "family": "dipole layers between amorphous silica and largely crystalline hafnia", "design": {"dopant": "W", "codopant": "Rb", "share": 25}, "added_cations_1e14_per_cm2": {"Rb": 1.81, "W": 5.44}, "method": "Learned potentials made this structure. NEP89 quenched the two films, and PET-MAD relaxed them, and then, with every mass set to 25 u, melted the middle of the stack at 5000 K, held it at 3200 K for 4.5 ps, cooled it to 1400 K in 9 ps and then to 100 K, and relaxed it. r²SCAN at 500 eV (PAW, Γ point, dipole correction) then relaxed it for up to 12 steps, towards 0.12 eV/Å. Atoms tagged 0 stayed where the potentials put them, and those tagged 2 moved as one body. The undoped stacks' and crystalline oxides' values were calculated beforehand in the DFT code, with the same PAW files. A threshold shift is the vacuum step of a blank, which is the same stack with a layer of HfO₂, less this stack's.", "check_against_measurements": "This method missed its check: for six elements, differences between mean shifts were 0.32 V off, where 0.25 was allowed and predicting no change gives 0.44. That supports a large change's direction, and not its size. The other quantities are unchecked. No measured shift was compared for Rb. No measured shift was compared for W.", "limits": "There is no silicon channel, gate metal or fixed charge, and the layer was put at the interface by hand. The potentials have no explicit long-range electrostatics. PET-MAD's energies favour large dipoles more than r²SCAN's do, so it probably exaggerates differences between layers. The slab's free faces can set its gap. The melt's height is fixed by an assumed volume for each oxide, which the added thickness mostly repeats.", "note": "This is one small glass. Its step scatters from glass to glass by 0.6 to 1.2 V, depending on the layer, so only the mean of many is a prediction. A state's shares are as the DFT code divides it among the atoms, and another division would give other shares.", "zero_of_the_shifts": "The blank only adds HfO₂ to HfO₂, which should shift nothing, yet its vacuum step lies 0.26 ± 0.05 V from that of the stack with no layer, for an unknown cause. So the zero of these shifts is unsure by about that much, and those from the blank were mostly more negative than the measured ones.", "threshold_shift_of_all_cells_V": {"mean": -0.943, "standard_error": 0.091, "cells": 125, "mean_from_the_stack_with_no_layer": -0.665}, "r2SCAN": {"vacuum_step_hafnia_less_silica_eV": -1.135, "slab_gap_eV": 2.997, "highest_filled_state_shares": {"Si": 0.0, "O": 0.94, "Hf": 0.05, "Rb": 0.0, "W": 0.01}, "lowest_empty_state_shares": {"Si": 0.01, "O": 0.39, "Hf": 0.02, "Rb": 0.0, "W": 0.57}, "threshold_shift_V": -0.782, "largest_force_left_eV_per_angstrom": 0.466, "dopants": {"Rb": {"effective_coordination_number": 5.32, "oxygen_bond_angstrom": 2.971, "share_of_its_oxygens_on_Si": 0.17, "share_of_its_oxygens_on_Hf": 0.33}, "W": {"effective_coordination_number": 4.33, "oxygen_bond_angstrom": 1.825, "share_of_its_oxygens_on_Si": 0.08, "share_of_its_oxygens_on_Hf": 0.58}}, "Si_O_Si_bridges": 47, "oxygens_on_one_Si": 2, "O_O_bonds": 0}, "structure_from_the_learned_potentials": {"cell_angstrom": [10.5, 10.5, 30.0], "elements": "Si Si O O Si O Si O O O O O Si O O O Si O O O O Si O O Si O O O O O Si O O O O O O Si O O Si O O O Si O O O O O O Si O Si O O O Si O Si Si O Si Si Si Si Si O Si O Si O O O O Hf O Hf O O Hf O O Hf Hf Hf O Hf Hf O Hf O O O O O O O O Hf Hf O O O Hf Hf O Hf O O O O O Hf O O Hf Hf O O O Hf O O O O O Hf O O O Hf Hf O O O O Hf Hf Hf O O O O Rb O O O O O O O O O O Rb O O W O O W W W W O O W O O O", "tags": "111011001010100101001111001110011000111011100111001000000111101000000110222122221111121121111222212122212212221121122211112111211122212211212121111111111111111111111111111", "positions_angstrom": [[0.244, 7.181, 10.897], [9.946, 4.353, 11.143], [9.6, 7.475, 9.793], [8.092, 8.083, 7.527], [0.188, 2.753, 8.84], [8.989, 9.934, 18.986], [3.524, 4.917, 7.552], [3.116, 3.634, 6.608], [1.785, 9.794, 10.032], [4.098, 6.416, 5.061], [4.239, 3.288, 11.22], [0.769, 2.7, 5.632], [1.429, 9.554, 11.62], [2.774, 8.664, 6.031], [2.64, 6.227, 7.194], [7.627, 1.276, 9.474], [5.498, 5.743, 5.693], [0.207, 4.126, 9.707], [1.29, 6.825, 5.105], [4.812, 10.078, 5.625], [7.01, 6.931, 10.652], [4.377, 4.734, 10.411], [10.456, 5.792, 11.688], [3.879, 0.585, 10.574], [6.309, 0.128, 5.819], [5.06, 5.32, 7.199], [4.027, 8.411, 9.968], [3.966, 6.059, 11.31], [3.407, 4.633, 9.13], [6.863, 2.955, 7.262], [2.055, 2.389, 6.588], [5.231, 2.134, 9.075], [1.754, 6.999, 10.32], [10.346, 6.828, 7.446], [1.585, 2.335, 8.146], [8.13, 5.674, 8.54], [0.912, 0.515, 12.152], [7.46, 0.635, 10.977], [6.135, 1.439, 11.542], [6.619, 6.899, 5.637], [10.266, 1.496, 11.501], [10.366, 1.55, 9.874], [8.418, 7.58, 12.703], [3.594, 10.123, 8.06], [2.75, 7.057, 5.8], [8.338, 4.513, 10.873], [5.921, 4.77, 9.936], [7.253, 9.525, 11.063], [6.418, 1.572, 5.06], [9.166, 7.465, 5.205], [8.779, 0.955, 11.853], [3.431, 10.082, 6.454], [10.021, 4.987, 5.694], [7.791, 7.989, 5.92], [2.642, 0.963, 6.09], [6.151, 4.342, 5.086], [6.517, 0.387, 7.404], [3.164, 7.476, 10.994], [0.188, 8.537, 11.78], [3.352, 9.871, 9.616], [4.85, 1.87, 10.631], [9.66, 3.036, 7.615], [7.363, 5.485, 9.996], [9.029, 7.041, 8.366], [10.364, 6.546, 5.835], [6.956, 3.012, 5.629], [6.589, 1.735, 8.289], [8.534, 3.008, 5.233], [9.867, 3.431, 6.04], [10.382, 3.038, 12.009], [7.134, 8.072, 11.808], [7.341, 9.453, 5.366], [5.974, 7.417, 24.934], [8.366, 9.166, 22.927], [3.166, 0.416, 24.882], [5.347, 7.757, 19.041], [5.645, 2.167, 23.123], [9.783, 0.413, 23.412], [5.973, 0.417, 24.934], [3.116, 9.168, 22.925], [7.503, 5.675, 17.441], [6.056, 9.9, 18.004], [8.673, 6.3, 15.853], [3.034, 2.238, 20.874], [0.291, 4.182, 19.279], [7.117, 9.166, 24.512], [1.772, 7.369, 21.409], [8.359, 2.172, 20.757], [4.532, 7.417, 23.408], [6.376, 5.89, 19.587], [2.671, 9.002, 20.827], [3.738, 7.049, 17.958], [1.426, 4.041, 17.652], [5.645, 5.666, 23.122], [3.116, 2.168, 22.925], [0.724, 0.413, 24.938], [3.116, 5.67, 22.925], [3.479, 4.917, 16.167], [8.414, 3.918, 24.886], [8.126, 5.56, 20.772], [1.869, 5.664, 24.512], [5.973, 3.918, 24.936], [0.394, 9.165, 23.124], [7.403, 7.647, 18.095], [7.118, 5.666, 24.513], [1.869, 2.164, 24.512], [7.066, 0.623, 21.012], [7.118, 2.166, 24.513], [0.724, 3.915, 24.94], [3.164, 3.916, 24.881], [7.018, 3.763, 20.916], [4.222, 7.284, 20.873], [8.366, 2.168, 22.928], [5.502, 3.854, 19.555], [6.769, 6.073, 13.998], [3.166, 7.417, 24.884], [9.781, 7.414, 23.413], [4.532, 3.918, 23.408], [4.167, 0.41, 21.358], [1.376, 5.906, 19.305], [9.913, 2.171, 19.372], [2.74, 5.732, 20.817], [0.394, 5.665, 23.126], [8.235, 0.929, 16.794], [0.875, 0.579, 17.702], [8.974, 7.395, 21.155], [0.393, 2.165, 23.127], [5.513, 0.307, 19.75], [4.27, 3.956, 21.319], [0.977, 9.144, 19.621], [0.725, 7.414, 24.937], [1.87, 9.163, 24.511], [9.781, 3.914, 23.413], [1.591, 9.149, 15.06], [8.415, 7.417, 24.887], [8.415, 0.415, 24.885], [6.393, 8.836, 20.408], [8.254, 9.275, 20.847], [4.533, 0.418, 23.409], [7.856, 9.428, 17.214], [5.644, 9.167, 23.122], [9.593, 0.393, 21.284], [8.366, 5.669, 22.927], [8.294, 3.752, 16.509], [5.024, 3.863, 14.089], [6.165, 4.143, 17.673], [2.706, 8.6, 12.146], [9.703, 8.805, 16.446], [5.909, 8.147, 12.879], [3.986, 9.369, 19.32], [1.68, 0.837, 20.429], [10.455, 7.034, 14.163], [4.399, 2.062, 19.369], [8.958, 5.188, 18.926], [1.702, 3.762, 20.714], [3.498, 0.041, 16.559], [9.52, 4.038, 21.231], [5.976, 6.58, 16.261], [8.625, 6.188, 14.026], [8.967, 4.587, 13.576], [3.718, 4.822, 19.041], [2.686, 5.523, 17.569], [0.257, 0.277, 19.264], [0.528, 7.932, 15.623], [5.818, 7.694, 14.8], [1.393, 6.761, 16.688], [6.956, 2.077, 18.933], [7.233, 2.419, 17.037], [6.9, 9.007, 15.406], [5.911, 2.079, 15.962], [4.172, 8.127, 14.983]]}, "structure_after_r2SCAN": {"cell_angstrom": [10.5, 10.5, 30.0], "elements": "Si Si O O Si O Si O O O O O Si O O O Si O O O O Si O O Si O O O O O Si O O O O O O Si O O Si O O O Si O O O O O O Si O Si O O O Si O Si Si O Si Si Si Si Si O Si O Si O O O O Hf O Hf O O Hf O O Hf Hf Hf O Hf Hf O Hf O O O O O O O O Hf Hf O O O Hf Hf O Hf O O O O O Hf O O Hf Hf O O O Hf O O O O O Hf O O O Hf Hf O O O O Hf Hf Hf O O O O Rb O O O O O O O O O O Rb O O W O O W W W W O O W O O O", "tags": "111011001010100101001111001110011000111011100111001000000111101000000110222122221111121121111222212122212212221121122211112111211122212211212121111111111111111111111111111", "positions_angstrom": [[0.222, 7.191, 10.919], [9.923, 4.392, 11.157], [9.592, 7.461, 9.798], [8.092, 8.083, 7.527], [0.188, 2.77, 8.845], [8.087, 10.068, 19.189], [3.524, 4.917, 7.552], [3.116, 3.634, 6.608], [1.756, 9.823, 10.006], [4.098, 6.416, 5.061], [4.207, 3.296, 11.208], [0.769, 2.7, 5.632], [1.392, 9.582, 11.591], [2.774, 8.664, 6.031], [2.64, 6.227, 7.194], [7.642, 1.309, 9.465], [5.498, 5.743, 5.693], [0.185, 4.142, 9.723], [1.29, 6.825, 5.105], [4.812, 10.078, 5.625], [6.937, 6.981, 10.59], [4.363, 4.744, 10.415], [10.456, 5.813, 11.733], [3.861, 0.6, 10.573], [6.309, 0.128, 5.819], [5.06, 5.32, 7.199], [3.999, 8.423, 9.964], [3.942, 6.071, 11.314], [3.397, 4.644, 9.128], [6.863, 2.955, 7.262], [2.055, 2.389, 6.588], [5.225, 2.128, 9.066], [1.734, 7.017, 10.342], [10.346, 6.828, 7.446], [1.585, 2.335, 8.146], [8.13, 5.674, 8.54], [0.896, 0.542, 12.148], [7.444, 0.662, 10.961], [6.126, 1.459, 11.523], [6.619, 6.899, 5.637], [10.241, 1.525, 11.51], [10.367, 1.576, 9.886], [8.271, 7.612, 12.679], [3.594, 10.123, 8.06], [2.75, 7.057, 5.8], [8.319, 4.586, 10.895], [5.905, 4.775, 9.935], [7.212, 9.556, 11.0], [6.418, 1.572, 5.06], [9.166, 7.465, 5.205], [8.763, 0.956, 11.844], [3.431, 10.082, 6.454], [10.021, 4.987, 5.694], [7.791, 7.989, 5.92], [2.642, 0.963, 6.09], [6.151, 4.342, 5.086], [6.517, 0.387, 7.404], [3.145, 7.498, 11.004], [0.154, 8.565, 11.769], [3.334, 9.888, 9.615], [4.837, 1.884, 10.626], [9.66, 3.036, 7.615], [7.334, 5.521, 9.987], [9.029, 7.041, 8.366], [10.364, 6.546, 5.835], [6.956, 3.012, 5.629], [6.589, 1.735, 8.289], [8.534, 3.008, 5.233], [9.867, 3.431, 6.04], [10.323, 3.068, 12.031], [7.032, 8.12, 11.753], [7.341, 9.453, 5.366], [5.046, 7.625, 25.2], [7.438, 9.374, 23.193], [2.238, 0.624, 25.148], [4.481, 7.84, 19.351], [4.717, 2.375, 23.389], [8.855, 0.621, 23.678], [5.045, 0.625, 25.2], [2.188, 9.375, 23.191], [6.862, 5.818, 17.453], [5.222, 10.234, 18.204], [8.214, 6.368, 15.928], [2.16, 2.493, 21.114], [-0.578, 4.361, 19.636], [6.189, 9.374, 24.778], [0.86, 7.568, 21.638], [7.425, 2.372, 21.017], [3.604, 7.624, 23.674], [5.442, 6.123, 20.105], [1.866, 9.142, 21.113], [2.947, 7.103, 18.207], [0.618, 4.104, 18.045], [4.717, 5.874, 23.388], [2.188, 2.376, 23.191], [-0.204, 0.621, 25.204], [2.188, 5.878, 23.191], [2.55, 5.0, 16.441], [7.486, 4.125, 25.152], [7.246, 5.778, 21.023], [0.941, 5.872, 24.778], [5.045, 4.126, 25.202], [-0.534, 9.373, 23.39], [6.342, 7.715, 18.148], [6.191, 5.874, 24.779], [0.941, 2.372, 24.778], [6.148, 0.808, 21.284], [6.19, 2.373, 24.779], [-0.204, 4.122, 25.206], [2.236, 4.124, 25.147], [6.14, 3.955, 21.207], [3.335, 7.5, 21.208], [7.438, 2.375, 23.194], [4.678, 4.078, 19.822], [6.528, 6.089, 13.847], [2.238, 7.625, 25.15], [8.853, 7.622, 23.679], [3.605, 4.125, 23.674], [3.14, 0.593, 21.573], [0.499, 6.074, 19.569], [8.852, 2.388, 19.512], [1.845, 5.913, 21.103], [-0.534, 5.872, 23.392], [7.299, 1.079, 16.939], [-0.167, 0.703, 17.807], [8.092, 7.609, 21.422], [-0.535, 2.373, 23.394], [4.625, 0.468, 19.988], [3.398, 4.156, 21.592], [0.188, 9.621, 20.022], [-0.203, 7.622, 25.203], [0.942, 9.371, 24.778], [8.854, 4.122, 23.679], [0.966, 9.306, 15.723], [7.487, 7.625, 25.153], [7.487, 0.623, 25.151], [5.572, 9.035, 20.568], [7.403, 9.492, 21.088], [3.605, 0.626, 23.676], [6.906, 9.575, 17.39], [4.716, 9.375, 23.388], [8.702, 0.639, 21.522], [7.438, 5.876, 23.194], [7.46, 3.866, 16.648], [4.149, 4.23, 14.345], [5.474, 4.461, 18.015], [2.673, 8.655, 12.123], [8.811, 8.914, 16.65], [5.766, 8.243, 12.78], [3.158, 9.494, 19.556], [0.709, 1.545, 20.238], [10.035, 7.314, 14.386], [3.579, 2.276, 19.663], [8.121, 5.429, 19.167], [0.801, 4.061, 21.131], [2.546, 0.749, 16.948], [8.628, 4.215, 21.482], [5.496, 6.402, 16.003], [8.354, 6.262, 14.074], [8.889, 4.713, 13.638], [2.842, 4.941, 19.35], [1.81, 5.61, 17.868], [-0.685, 0.603, 19.422], [-0.222, 8.107, 15.997], [5.384, 7.606, 14.61], [0.484, 6.828, 17.058], [6.089, 2.294, 19.178], [6.386, 2.583, 17.297], [5.993, 9.023, 15.571], [4.985, 2.385, 16.299], [3.694, 7.598, 14.454]]}, "run_times": ["melt and quench of 2 cells with the learned potential PET-MAD, 64 runs (171 atoms): 2,789 to 5,677 s each on 4 vCPUs (AMD EPYC, Intel Xeon).", "r²SCAN relaxation, 128 runs (171 atoms): 146 to 1,477 s each on 16 vCPUs (AMD EPYC, Intel Xeon).", "HSE06 single point, 4 runs (171 atoms): 483 to 1,180 s each on 16 vCPUs (AMD EPYC, Intel Xeon)."]}